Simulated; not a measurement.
{"formula": "Sc8Ge3Te4S", "space_group": "R-3m", "property": "plasma frequency and Fermi velocity", "method": {"name": "r²SCAN", "program": "The DFT code and BoltzTraP2 26.3.1", "known_error": "In our tests on 28 metals, its plasma frequencies missed the measured ones by 13% in the median and were mostly too high, most of all in the magnets Fe and FeSn, at 1.7 and 2.6 times the measured."}, "notes": ["BoltzTraP2 interpolated the bands from 189 irreducible k-points. The sums over the Fermi surface are at 300 K, without spin–orbit coupling. The plasma frequency is Drude's, unscreened. All electrons are taken to have one mean free path λ, which isn't calculated. Correlations that make electrons heavier are left out."], "values": {"plasma_frequency_eV": 3.08, "rms_fermi_velocity_1e5_m_per_s": 4.97, "resistivity_times_mean_free_path_1e-16_ohm_m2": 26.8, "lowest_plasma_frequency_eV": 2.58, "highest_plasma_frequency_eV": 3.3, "resistivity_times_mean_free_path_along_best_axis_1e-16_ohm_m2": 24.0, "resistivity_times_mean_free_path_along_worst_axis_1e-16_ohm_m2": 35.0}, "structure": {"cell": {"a": 7.964, "c": 19.987}, "sites": [["Sc", "6c", 0, 0, 0.2394], ["Sc", "18h", 0.1653, 0.8347, 0.0954], ["Ge", "9d", 0.5, 0, 0.5], ["Te", "3a", 0, 0, 0], ["Te", "9e", 0.5, 0, 0], ["S", "3b", 0, 0, 0.5]], "relaxed_in": "r²SCAN", "starting_structure": "a calculated one from the Alexandria database"}, "ground_state": {"method": "r²SCAN", "program": "dft", "energy_above_hull_meV_per_atom": 10, "magnetic_order": "none"}, "notes_on_the_results": {"notes": ["The plasma frequency is 3.30 eV in the ab plane and 2.58 along c, with a root mean square of 3.08. On their own k-mesh, these sums have 0.34 states per eV and atom at the Fermi level.", "The resistivity times λ is 24.0 × 10⁻¹⁶ Ω m² in the ab plane and 35.0 along c, with a harmonic mean of 26.8."]}, "run_times": {"this_property": ["r²SCAN single point with band energies, 5 runs (16 atoms, 5×5×5 k-mesh): from 10 s (bands at 80 k-points) to 41 s (bands at 320 k-points) on 16 vCPUs (AMD EPYC), summing to 1.9 min.", "BoltzTraP2, band interpolation and Boltzmann transport, 3 runs (16 atoms, 4 bands): from 2 s (32 irreducible k-points) to 2 s (189 irreducible k-points) on 4 vCPUs (Intel Xeon), summing to 6 s.", "Together these used 30 vCPU-minutes."]}}